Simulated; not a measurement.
{"formula": "Rb2Ge2S5", "space_group": "C2/c", "property": "lattice thermal conductivity", "of": {"temperature_K": 600}, "method": {"name": "the phonons' Boltzmann equation with three-phonon, four-phonon and isotope scattering, and wave-like tunnelling between branches, on forces from r²SCAN+rVV10", "program": "The DFT code, phono3py 4.13 and FourPhonon 1.3, with our own scripts for the force constants", "known_error": "In our tests near 300 K, some in PBEsol, crystals that were too anharmonic for this method or had imaginary modes came out at 0.3 to 4 times the measured value."}, "notes": ["The crystal is taken as perfectly ordered, and any mixing of its elements on one kind of site, as in a solid solution, would usually lower the conductivity, and greatly if their masses differ widely.", "An element's sites are numbered in the order in which the structure lists them.", "Wavevectors q are in the reciprocal axes of the conventional cell.", "The remaining notes are on the crystal's structure and ground state.", "The gap in r²SCAN+rVV10 is typically 20 to 30% too narrow, by our tests."], "caution": "Some of these results are doubtful; see the notes after them.", "values": {"conductivity_W_per_m_K": null}, "structure": {"cell": {"a": 15.315, "b": 15.375, "c": 9.082, "beta": 106.94}, "sites": [["Rb", "8f", 0.1345, 0.0716, 0.1314], ["Rb", "8f", 0.1555, 0.3646, 0.3801], ["Ge", "8f", 0.0673, 0.2035, 0.6177], ["Ge", "8f", 0.1074, 0.3733, 0.9065], ["S", "4e", 0, 0.542, 0.25], ["S", "4e", 0, 0.8847, 0.25], ["S", "8f", 0.0422, 0.2847, 0.0414], ["S", "8f", 0.1201, 0.1261, 0.4703], ["S", "8f", 0.1753, 0.2876, 0.7691], ["S", "8f", 0.2092, 0.4483, 0.0632]], "relaxed_in": "r²SCAN+rVV10", "starting_structure": "a calculated one from the Materials Project"}, "ground_state": {"method": "r²SCAN+rVV10", "program": "dft", "energy_above_hull_meV_per_atom": 0, "magnetic_order": "none"}, "notes_on_the_results": {"notes": ["The conductivity isn't settled, since at 600 K the calculated widths of its phonons are on average 9.5% of their frequencies, and we trust this perturbation theory only up to 8%. Without four-phonon scattering, whose calculated rates are unsure once they are so high, the mean width would be 5.3%. The fitted force constants give no imaginary phonon.", "The solution itself came to 0.29 W/(m K), as a mean over directions. That and the figures below may be far off, and count as no values. In our tests, crystals that were too anharmonic mostly came out at 0.4 to 0.9 times their measured conductivities, but CuI at 4 times. The force constants were fitted to the forces in 70 randomly displaced supercells, with Born charges found by perturbation theory with r²SCAN.", "By direction, the solution came to 0.32 W/(m K) along a, 0.29 along b and 0.29 along c, and its principal values are 0.25, 0.29 and 0.34. The lowest lies 29° from the normal to a and b.", "The heat capacity is 1.42 MJ/(m³ K). In displacements as large as classical thermal motion's, the cubic forces are 27% of the harmonic ones. The strongest bonds set that figure, which says little of a loosely held atom. Over all the modes, most of which carry little heat, the phonons' widths are on average 9.5% of their frequencies, and would be 5.3% without four-phonon scattering. Four-phonon collisions make 28% of the scattering of those that carry the heat.", "Half of the heat is carried by phonons below 21 cm⁻¹, and nine tenths below 72, in a spectrum that reaches 480 and whose widest gap runs from 206 to 335. Half is carried by free paths of over 6.2 nm, in modes that hold 0.38% of the heat capacity. Half is carried by phonons that are faster than 1.4 km/s, and half by those that live longer than 3.3 ps. These medians follow whichever modes still carry the heat, so more scattering can raise them.", "By frequency, in steps of 20 cm⁻¹ from zero, the shares of the heat are 43, 35, 8, 6, 2, 0 and 1%, with 5% above 140. By branch, counted from the lowest at each wavevector, the first 6 carry 19, 27, 24, 3, 3 and 1%, and the other 102 together 23%.", "These are the 8 modes with the largest shares of the heat on this mesh of 126 wavevectors, each with its number of equivalent wavevectors, its frequency, speed and lifetime, and their joint share: branch 3 at q = (0, 0, 1/7), ×2, 16 cm⁻¹, 2.9 km/s, 7.1 ps, 5.1%; branch 3 at q = (1/3, 0, 0), ×2, 21 cm⁻¹, 2.7 km/s, 5.0 ps, 4.7%; branch 3 at q = (0, 1/3, 0), ×2, 21 cm⁻¹, 2.6 km/s, 4.7 ps, 4.2%; branch 3 at q = (1/3, 0, −1/7), ×2, 26 cm⁻¹, 2.9 km/s, 3.3 ps, 3.4%; branch 2 at q = (0, 1/3, 1/7), ×4, 16 cm⁻¹, 1.7 km/s, 5.7 ps, 3.2%; branch 3 at q = (0, 1/3, 1/7), ×4, 24 cm⁻¹, 2.2 km/s, 3.2 ps, 3.2%; branch 2 at q = (1/3, 0, −1/7), ×2, 14 cm⁻¹, 1.6 km/s, 9.7 ps, 3.1%; branch 2 at q = (1/3, 0, 0), ×2, 14 cm⁻¹, 1.8 km/s, 7.0 ps, 2.8%. The modes nearest Γ also stand for the longer waves that the mesh misses, so their shares, and those of the lowest frequencies, depend on the mesh. The four-phonon rates are sampled at random, so the lifetime and share of a mode that is scattered mostly that way can be far off.", "It would be 16% higher without four-phonon scattering, the same with one isotope of each element, and the same by relaxation times. Tunnelling between modes gives 65% of it, or 0.19 W/(m K), which is left out of the shares of the heat above. Our own correction for the longest sound waves, which phono3py's mesh samples poorly, gives 7% of the conductivity. In grains of 100 nm, whose walls scatter every phonon, it is 0.28 W/(m K), or 97% as much. That includes 0.19 W/(m K) of tunnelling, which was calculated again with the walls' scattering added to the modes' widths. Of the heat in those grains, tunnelling aside, half is carried below 21 cm⁻¹ and nine tenths below 75, and the lowest three branches carry 68%. With tunnelling, the conductivity within such a grain is 0.31 W/(m K) along a, 0.28 along b and 0.28 along c. Tunnelling isn't calculated again for the mean values without four-phonon scattering and with one isotope of each element, but is held at 0.19 W/(m K).", "By the fitted force constants, the lowest optical mode at Γ is 31 cm⁻¹, with 56% of its kinetic energy on Rb (30% on Rb1 and 26% on Rb2), 33% on S (13% on S4) and 11% on Ge; and the lowest mode of the waves that double the cell, at the zone-boundary point q = (1, 0, 0), is 19 cm⁻¹, moving the atoms mostly along c, with 38% of its kinetic energy on Rb (19% on Rb2 and 19% on Rb1), 32% on S and 30% on Ge (16% on Ge1 and 15% on Ge2). Under 40 cm⁻¹ the fit can be off by tens of cm⁻¹, and can hide a weak instability. A mode can be low because its atoms are heavy, so these shares needn't show which atom is held most loosely.", "At 600 K its phonons are strongly damped. Heat then also shifts their frequencies, which is left out, and can change the value by a third or more.", "A separate calculation of its harmonic spectrum, by frozen waves, found no imaginary mode at its own wavevectors."]}, "run_times": {"this_property": ["Drawing of randomly displaced supercells: 5 s on 4 vCPUs (Intel Xeon).", "r²SCAN+rVV10 single point, 74 runs: from 15 s (144 atoms, 2 k-points) to 6.1 min (180 atoms, 2×2×2 k-mesh) on 16 vCPUs, summing to 55 min.", "r²SCAN DFPT permittivity and Born charges with their ground state (36 atoms, 18 k-points, further k-points of its own for the field's response): 33 s on 16 vCPUs (AMD EPYC).", "phono3py and FourPhonon, phonon Boltzmann transport with three-phonon scattering and randomly sampled four-phonon processes, after a fit of force constants to given forces (36 atoms, 126 three-phonon q-points): 13 min on 16 vCPUs (Intel Xeon).", "Together these used 18 vCPU-hours."]}}